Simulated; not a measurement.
{"formula": "Ba2Mn(BO3)2", "space_group": "C2/m", "property": "infrared spectrum", "method": {"name": "r²SCAN+U (U = 1.7 eV on Mn), from the harmonic vibrations at Γ and the Born charges, with those charges from Berry phases, and with the electronic permittivity in HSE06", "program": "dft", "known_error": "In our tests of r²SCAN on 200 measured infrared and Raman lines of 41 crystals, half of the frequencies were within 1.6% and nine in ten within 7%, soft ones worst, but no intensity was compared with a measurement; none of those tests was on a magnet."}, "notes": ["In our tests HSE06's electronic permittivity was 5% below the measured one in MnO, and 7 to 25% below PBEsol+U's in four oxides.", "By symmetry, the optical modes are 9Ag + 6Bg, seen in Raman spectra alone; and 6Au + 9Bu, seen in infrared spectra alone.", "Only a few kinds of bond are examined in naming a mode's motion, so it may also stretch others.", "The magnetic order has less symmetry than the atoms, and the modes are averaged over its domains, so any splitting that it causes is left out.", "The lines are at their harmonic, transverse frequencies. Stability away from Γ wasn't calculated. Intensities are areas, averaged over directions and for a mole of the formula as it's written. A relative one has the largest as 100, and is null where symmetry forbids the line. Brackets give the direction of the field that is absorbed. Only the main shares of the kinetic energy are given.", "The remaining notes are on the crystal's structure and ground state.", "In our tests on oxides of divalent Mn or Ni, the gap in r²SCAN with a U was mostly too narrow, by up to 1.8 eV.", "r²SCAN+U can choose the wrong magnetic order, or give one to a crystal that really has none."], "caution": "Some of these results are doubtful; see the notes after them.", "structure": {"cell": {"a": 9.514, "b": 5.352, "c": 6.391, "beta": 118.4}, "sites": [["Ba", "4i", 0.215, 0, 0.6805], ["Mn", "2a", 0, 0, 0], ["B", "4i", 0.4284, 0, 0.2355], ["O", "4i", 0.271, 0, 0.1888], ["O", "8j", 0.0078, 0.2764, 0.2555]], "relaxed_in": "r²SCAN+U (U = 1.7 eV on Mn)", "starting_structure": "a calculated one from the Open Quantum Materials Database"}, "values": {"infrared_active_lines": 15, "strongest_line_cm-1": 1203, "its_intensity_km_per_mol": 2676, "total_intensity_km_per_mol": 8321, "highest_polar_longitudinal_frequency_cm-1": 1333, "lines": [{"frequency_cm-1": 66, "symmetry": "Ag", "relative_intensity": null, "raman_active": true, "kinetic_energy": "Ba 64%, O 32%"}, {"frequency_cm-1": 79, "symmetry": "Bg", "relative_intensity": null, "raman_active": true, "kinetic_energy": "Ba 60%, O 37%"}, {"frequency_cm-1": 103, "symmetry": "Ag", "relative_intensity": null, "raman_active": true, "kinetic_energy": "Ba 91%"}, {"frequency_cm-1": 116, "symmetry": "Bu (⊥ b)", "relative_intensity": 12, "raman_active": false, "kinetic_energy": "O 45%, Ba 37%"}, {"frequency_cm-1": 154, "symmetry": "Au (∥ b)", "relative_intensity": 4, "raman_active": false, "kinetic_energy": "Mn 43%, Ba 35%, O 17%"}, {"frequency_cm-1": 155, "symmetry": "Bg", "relative_intensity": null, "raman_active": true, "kinetic_energy": "O 60%, Ba 37%"}, {"frequency_cm-1": 156, "symmetry": "Bu (⊥ b)", "relative_intensity": 0, "raman_active": false, "kinetic_energy": "Mn 73%, Ba 24%"}, {"frequency_cm-1": 170, "symmetry": "Ag", "relative_intensity": null, "raman_active": true, "kinetic_energy": "O 58%, Ba 39%"}, {"frequency_cm-1": 186, "symmetry": "Bu (⊥ b)", "relative_intensity": 24, "raman_active": false, "kinetic_energy": "O 70%"}, {"frequency_cm-1": 208, "symmetry": "Bg", "relative_intensity": null, "raman_active": true, "kinetic_energy": "O 97%", "motion": "turns BO₃ groups"}, {"frequency_cm-1": 215, "symmetry": "Au (∥ b)", "relative_intensity": 18, "raman_active": false, "kinetic_energy": "O 67%, Mn 28%"}, {"frequency_cm-1": 219, "symmetry": "Bu (⊥ b)", "relative_intensity": 9, "raman_active": false, "kinetic_energy": "O 57%, Mn 36%"}, {"frequency_cm-1": 232, "symmetry": "Bg", "relative_intensity": null, "raman_active": true, "kinetic_energy": "O 89%"}, {"frequency_cm-1": 233, "symmetry": "Ag", "relative_intensity": null, "raman_active": true, "kinetic_energy": "O 84%", "motion": "shifts BO₃ groups"}, {"frequency_cm-1": 237, "symmetry": "Au (∥ b)", "relative_intensity": 4, "raman_active": false, "kinetic_energy": "O 94%", "motion": "turns BO₃ groups"}, {"frequency_cm-1": 258, "symmetry": "Bu (⊥ b)", "relative_intensity": 16, "raman_active": false, "kinetic_energy": "O 51%, Mn 45%", "motion": "stretches Mn–O"}, {"frequency_cm-1": 293, "symmetry": "Au (∥ b)", "relative_intensity": 11, "raman_active": false, "kinetic_energy": "O 86%", "motion": "turns BO₃ groups"}, {"frequency_cm-1": 299, "symmetry": "Ag", "relative_intensity": null, "raman_active": true, "kinetic_energy": "O 83%, B 17%", "motion": "shifts BO₃ groups"}, {"frequency_cm-1": 567, "symmetry": "Au (∥ b)", "relative_intensity": 1, "raman_active": false, "kinetic_energy": "O 91%", "motion": "bends BO₃ groups"}, {"frequency_cm-1": 568, "symmetry": "Bg", "relative_intensity": null, "raman_active": true, "kinetic_energy": "O 93%", "motion": "bends BO₃ groups"}, {"frequency_cm-1": 575, "symmetry": "Ag", "relative_intensity": null, "raman_active": true, "kinetic_energy": "O 93%", "motion": "bends BO₃ groups"}, {"frequency_cm-1": 585, "symmetry": "Bu (⊥ b)", "relative_intensity": 2, "raman_active": false, "kinetic_energy": "O 91%", "motion": "bends BO₃ groups"}, {"frequency_cm-1": 736, "symmetry": "Bu (⊥ b)", "relative_intensity": 11, "raman_active": false, "kinetic_energy": "B 83%, O 17%", "motion": "bends BO₃ groups"}, {"frequency_cm-1": 773, "symmetry": "Ag", "relative_intensity": null, "raman_active": true, "kinetic_energy": "B 81%, O 19%", "motion": "bends BO₃ groups"}, {"frequency_cm-1": 914, "symmetry": "Bu (⊥ b)", "relative_intensity": 0, "raman_active": false, "kinetic_energy": "O 100%", "motion": "stretches B–O symmetrically"}, {"frequency_cm-1": 924, "symmetry": "Ag", "relative_intensity": null, "raman_active": true, "kinetic_energy": "O 100%", "motion": "stretches B–O symmetrically"}, {"frequency_cm-1": 1175, "symmetry": "Bg", "relative_intensity": null, "raman_active": true, "kinetic_energy": "B 76%, O 24%", "motion": "stretches B–O antisymmetrically"}, {"frequency_cm-1": 1203, "symmetry": "Au (∥ b)", "relative_intensity": 100, "raman_active": false, "kinetic_energy": "B 77%, O 23%", "motion": "stretches B–O antisymmetrically"}, {"frequency_cm-1": 1203, "symmetry": "Ag", "relative_intensity": null, "raman_active": true, "kinetic_energy": "B 76%, O 24%", "motion": "stretches B–O antisymmetrically"}, {"frequency_cm-1": 1219, "symmetry": "Bu (⊥ b)", "relative_intensity": 99, "raman_active": false, "kinetic_energy": "B 76%, O 24%", "motion": "stretches B–O antisymmetrically"}]}, "ground_state": {"method": "r²SCAN+U", "program": "dft", "energy_above_hull_meV_per_atom": 0, "magnetic_order": "antiferromagnetic"}, "notes_on_the_results": {"notes": ["The second strongest line, at 1219 cm⁻¹, is 99% as strong as the strongest, so a small error could make them change places.", "The Born charges, as means over directions and each element's atoms, are 2.77 for Ba, 2.48 for Mn, 2.03 for B and −2.01 for O. A line's dipole needn't follow from the mean Born charges, since their principal values run from 0.50 to 2.82 for B and from −2.79 to −1.31 for O."]}, "run_times": {"this_property": ["r²SCAN+U finite-difference Γ-point phonons with their ground state (22 atoms, 36 k-points, spin-polarised): 3.2 min on 16 vCPUs (AMD EPYC).", "r²SCAN+U single point with Berry-phase polarisation, 34 runs (22 atoms, 60 k-points, spin-polarised): 12 to 32 s each on 16 vCPUs, summing to 11 min.", "HSE06 single point (22 atoms, 12 k-points, spin-polarised): 22 s on 16 vCPUs (AMD EPYC).", "HSE06 DFPT permittivity and Born charges with their ground state (22 atoms, 12 k-points, further k-points of its own for the field's response, spin-polarised): 3.9 min on 16 vCPUs (AMD EPYC).", "Together these used 4.8 vCPU-hours."]}}